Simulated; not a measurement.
{"formula": "CsXeF7", "space_group": "P2_13", "property": "second-order optical susceptibility", "method": {"name": "r²SCAN perturbation theory to third order, for the electrons at low frequency with the ions held", "program": "The DFT code, with our own scripts for the figures over directions", "known_error": "In our tests on 17 crystals with gaps over 1.5 eV in r²SCAN, a main entry was typically 15% from the one measured with infrared light and at worst 3 times it, in NaNO₂, and small entries were far rougher."}, "notes": ["The response has local fields but no excitons, and keeps r²SCAN's own gap, which is about 4.0 eV on its k-mesh, though a mesh can miss the band edges.", "d is half of χ⁽²⁾, in Voigt's notation with x, y and z along a, b and c. Symmetry, and Kleinman's at low frequency, gives the entries that aren't listed, and all change sign in the inverted crystal.", "A powder's d is Kurtz and Perry's root mean square over orientations, which ignores phase matching. The largest d is a size, without its sign.", "Miller's ratio is the powder's d over the cube of the mean linear susceptibility.", "A direction in square brackets is a lattice vector's.", "The values leave out spin–orbit coupling.", "The remaining notes are on the crystal's structure and ground state.", "The gap of a halide in r²SCAN is typically 25 to 35% too narrow, by our tests.", "With spin–orbit coupling a gap in r²SCAN is usually too narrow, so it needn't be nearer the real one than the gap without."], "caution": "The crystal's structure or ground state is in some doubt; see the notes after the results.", "values": {"powder_d_pm_per_V": 0.26, "largest_d_with_pump_and_harmonic_polarised_alike_pm_per_V": 0.35, "light_polarised_for_that_d": "along [111]", "d_pm_per_V": {"d14": 0.3}, "refractive_index": 1.56, "miller_ratio_pm_per_V": 0.087}, "structure": {"cell": {"a": 8.523}, "sites": [["Cs", "4a", 0.1008, 0.1008, 0.1008], ["Xe", "4a", 0.4024, 0.4024, 0.4024], ["F", "4a", 0.5432, 0.5432, 0.5432], ["F", "12b", 0.0868, 0.8208, 0.8464], ["F", "12b", 0.1082, 0.6986, 0.113]], "relaxed_in": "r²SCAN", "starting_structure": "a calculated one from the Materials Project"}, "ground_state": {"method": "r²SCAN", "program": "dft", "energy_above_hull_meV_per_atom": 0, "magnetic_order": "none"}, "notes_on_the_results": {"notes": ["The remaining notes are on the crystal's structure and ground state.", "The ground state's band edges weren't searched for again with spin–orbit coupling, so its gap with that may be too wide."]}, "run_times": {"this_property": ["r²SCAN DFPT Raman tensors and χ⁽²⁾ with their ground state (36 atoms, 2×2×2 k-mesh, further k-points of its own for the field's response): 95 s on 16 vCPUs (Intel Xeon)."]}}